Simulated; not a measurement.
{"formula": "Cu3VS4", "space_group": "P-43m", "property": "the gap and the moments in a hybrid functional", "method": {"name": "a hybrid functional, starting from the crystal as relaxed in r²SCAN", "program": "dft", "settings": {"hybrid": "PBE0"}, "run_in": "PBE0", "as_run": ["The DFT code calculated the crystal as relaxed in r²SCAN, with no atom moved, in PBE0, which has 25% exact exchange at every range, with the rest of exchange and correlation from PBE."], "in_general": "Bands and any moments are made self-consistent in the hybrid from the ground state's magnetic order, with atoms held and without spin–orbit coupling. The less a crystal screens, the more exact exchange it needs. In our tests against 125 nonmagnetic solids' measured gaps, HSE06 was mostly nearer where PBE0 gave under 5 eV, which averaged 0.5 too wide. PBE0 was nearer above. Beyond 6.5 eV both fell short. The DFT code gives the levels and the moments, and our own scripts find the band edges among them."}, "notes": ["The DFT code calculated the crystal as relaxed in r²SCAN, with no atom moved, in PBE0, which has 25% exact exchange at every range, with the rest of exchange and correlation from PBE."], "values": {"band_gap_by_PBE0_in_eV": 2.76}, "structure": {"cell": {"a": 5.377}, "sites": [["Cu", "3c", 0, 0.5, 0.5], ["V", "1b", 0.5, 0.5, 0.5], ["S", "4e", 0.2634, 0.2634, 0.2634]], "relaxed_in": "r²SCAN", "starting_structure": "a measured one from the Crystallography Open Database"}, "notes_on_the_results": {"notes": ["Band gap (PBE0): 2.76 eV, indirect, from R to X. The least direct gap is 3.10 eV, at a point near k = (0.5, 0.5, 0.16). r²SCAN's own gap is 1.19 eV, and its least direct gap is 1.53 eV. Here k is in the reciprocal axes of the conventional cell."]}, "run_times": {"this_calculation": ["PBE0 single point with band energies (8 atoms, 5×5×5 k-mesh, bands at 5 k-points): 36 s on 16 vCPUs (AMD EPYC)."]}}